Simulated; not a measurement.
{"formula": "C10H12IN3", "space_group": "P-1", "property": "electric field gradients and quadrupole couplings", "method": {"name": "r²SCAN+rVV10", "program": "dft", "known_error": "In our tests on 74 crystals, 83 quadrupole couplings of various elements lay typically 10% from the measured ones, and within 25% four times in five, though small ones can be far off."}, "notes": ["The gradients are for atoms at rest. Vzz is the tensor's principal value of largest size. A coupling is the size of eQVzz/h, for the isotope's tabulated quadrupole moment Q (Stone, IAEA, INDC(NDS)-0833, 2021). A site's number counts its element's sites in the structure's order.", "Spin–orbit coupling is left out, which can move the gradients at and beside I. In our tests it moved some heavy elements' by next to nothing, and Bi's in Bi₂Se₃ by over half.", "Our tests had no ²H, and no ¹⁴N in a molecule. Where water or a CH₃, NH₃ or NH₄ group turns, a measured coupling is an average, and can be far smaller.", "The remaining notes are on the crystal's structure and ground state.", "With spin–orbit coupling a gap in r²SCAN+rVV10 is usually too narrow, so it needn't be nearer the real one than the gap without."], "caution": "Some of these results are doubtful; see the notes after them.", "structure": {"cell": {"a": 7.749, "b": 8.211, "c": 9.914, "alpha": 114.26, "beta": 103.61, "gamma": 93.37}, "sites": [["C", "2i", 0.0323, 0.5035, 0.2108], ["C", "2i", 0.0433, 0.6496, 0.9304], ["C", "2i", 0.0569, 0.2192, 0.004], ["C", "2i", 0.1028, 0.2319, 0.6322], ["C", "2i", 0.2129, 0.5352, 0.2943], ["C", "2i", 0.2159, 0.2567, 0.5366], ["C", "2i", 0.2354, 0.2506, 0.0873], ["C", "2i", 0.3119, 0.4053, 0.2291], ["C", "2i", 0.3368, 0.1523, 0.4955], ["C", "2i", 0.3624, 0.7636, 0.1055], ["H", "2i", 0.0003, 0.0989, 0.8957], ["H", "2i", 0.0386, 0.8144, 0.4367], ["H", "2i", 0.147, 0.1346, 0.6768], ["H", "2i", 0.1892, 0.3615, 0.4981], ["H", "2i", 0.27, 0.6514, 0.4053], ["H", "2i", 0.3199, 0.1531, 0.0418], ["H", "2i", 0.312, 0.8196, 0.2061], ["H", "2i", 0.3613, 0.0486, 0.5357], ["H", "2i", 0.4048, 0.8714, 0.0766], ["H", "2i", 0.4135, 0.1673, 0.4213], ["H", "2i", 0.4531, 0.4202, 0.2878], ["H", "2i", 0.4743, 0.6954, 0.1274], ["N", "2i", 0.1061, 0.4031, 0.7634], ["N", "2i", 0.219, 0.6317, 0.9759], ["N", "2i", 0.2566, 0.4854, 0.8748], ["I", "2i", 0.2702, 0.832, 0.7268]], "relaxed_in": "r²SCAN+rVV10", "starting_structure": "a measured one from the Crystallography Open Database"}, "values": {"sites": {"C1": {"Vzz_1e21_V_per_m2": -2.67, "asymmetry": 0.18}, "C2": {"Vzz_1e21_V_per_m2": -2.6, "asymmetry": 0.22}, "C3": {"Vzz_1e21_V_per_m2": 2.41, "asymmetry": 0.55}, "C4": {"Vzz_1e21_V_per_m2": 4.36, "asymmetry": 0.25}, "C5": {"Vzz_1e21_V_per_m2": 2.61, "asymmetry": 0.59}, "C6": {"Vzz_1e21_V_per_m2": 2.85, "asymmetry": 0.84}, "C7": {"Vzz_1e21_V_per_m2": 3.53, "asymmetry": 0.19}, "C8": {"Vzz_1e21_V_per_m2": 3.45, "asymmetry": 0.18}, "C9": {"Vzz_1e21_V_per_m2": 3.1, "asymmetry": 0.3}, "C10": {"Vzz_1e21_V_per_m2": 4.36, "asymmetry": 0.13}, "H1": {"Vzz_1e21_V_per_m2": 2.81, "asymmetry": 0.06, "isotope": "2H", "quadrupole_coupling_size_MHz": 0.194, "highest_NQR_line_MHz": 0.149}, "H2": {"Vzz_1e21_V_per_m2": 2.58, "asymmetry": 0.11, "isotope": "2H", "quadrupole_coupling_size_MHz": 0.178, "highest_NQR_line_MHz": 0.138}, "H3": {"Vzz_1e21_V_per_m2": 2.48, "asymmetry": 0.08, "isotope": "2H", "quadrupole_coupling_size_MHz": 0.171, "highest_NQR_line_MHz": 0.132}, "H4": {"Vzz_1e21_V_per_m2": 2.8, "asymmetry": 0.07, "isotope": "2H", "quadrupole_coupling_size_MHz": 0.193, "highest_NQR_line_MHz": 0.149}, "H5": {"Vzz_1e21_V_per_m2": 2.74, "asymmetry": 0.08, "isotope": "2H", "quadrupole_coupling_size_MHz": 0.189, "highest_NQR_line_MHz": 0.146}, "H6": {"Vzz_1e21_V_per_m2": 2.77, "asymmetry": 0.03, "isotope": "2H", "quadrupole_coupling_size_MHz": 0.191, "highest_NQR_line_MHz": 0.145}, "H7": {"Vzz_1e21_V_per_m2": 2.78, "asymmetry": 0.09, "isotope": "2H", "quadrupole_coupling_size_MHz": 0.192, "highest_NQR_line_MHz": 0.148}, "H8": {"Vzz_1e21_V_per_m2": 2.79, "asymmetry": 0.05, "isotope": "2H", "quadrupole_coupling_size_MHz": 0.193, "highest_NQR_line_MHz": 0.147}, "H9": {"Vzz_1e21_V_per_m2": 2.63, "asymmetry": 0.05, "isotope": "2H", "quadrupole_coupling_size_MHz": 0.181, "highest_NQR_line_MHz": 0.138}, "H10": {"Vzz_1e21_V_per_m2": 2.78, "asymmetry": 0.04, "isotope": "2H", "quadrupole_coupling_size_MHz": 0.192, "highest_NQR_line_MHz": 0.146}, "H11": {"Vzz_1e21_V_per_m2": 2.76, "asymmetry": 0.05, "isotope": "2H", "quadrupole_coupling_size_MHz": 0.191, "highest_NQR_line_MHz": 0.146}, "H12": {"Vzz_1e21_V_per_m2": 2.72, "asymmetry": 0.09, "isotope": "2H", "quadrupole_coupling_size_MHz": 0.188, "highest_NQR_line_MHz": 0.145}, "N1": {"Vzz_1e21_V_per_m2": -5.41, "asymmetry": 0.81, "isotope": "14N", "quadrupole_coupling_size_MHz": 2.67, "highest_NQR_line_MHz": 2.55}, "N2": {"Vzz_1e21_V_per_m2": -5.29, "asymmetry": 0.84, "isotope": "14N", "quadrupole_coupling_size_MHz": 2.61, "highest_NQR_line_MHz": 2.51}, "N3": {"Vzz_1e21_V_per_m2": -8.36, "asymmetry": 0.78, "isotope": "14N", "quadrupole_coupling_size_MHz": 4.13, "highest_NQR_line_MHz": 3.91}, "I": {"Vzz_1e21_V_per_m2": -1.91, "asymmetry": 0.78, "Vzz_axis": "at 83° to the line to its nearest atom, an H", "isotope": "127I", "quadrupole_coupling_size_MHz": 31.8, "highest_NQR_line_MHz": 8.7}}}, "ground_state": {"method": "r²SCAN+rVV10", "program": "dft", "energy_above_hull_meV_per_atom": 257, "magnetic_order": "none"}, "notes_on_the_results": {"notes": ["By Löwdin's projections, I's p orbital along the axis of Vzz holds 1.93 electrons, and the two across it 1.91 each on average. These counts move charge from anions to cations, so they compare only between sites with like neighbours, and to about 0.03 electron. In our tests an imbalance of under 0.2 electron followed the gradient poorly.", "Where the asymmetry is near 1, Vzz's sign and axis say little.", "The remaining notes are on the crystal's structure and ground state.", "In our tests on crystals of molecules, so narrow a gap in r²SCAN+rVV10 was typically 25 to 40% narrower than HSE06's, which may itself be too narrow."]}, "run_times": {"this_property": ["r²SCAN+rVV10 single point with electric field gradients (52 atoms, 96 k-points): 27 s on 16 vCPUs (Intel Xeon).", "r²SCAN+rVV10 single point (52 atoms, 96 k-points): 50 s on 16 vCPUs (Intel Xeon).", "Together these used 21 vCPU-minutes."]}}